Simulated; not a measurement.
{"formula": "K2CoNpO6", "space_group": "I4/mmm", "property": "effective masses", "method": {"name": "r²SCAN+U without spin–orbit coupling or phonons, as the bare bands' conductivity masses, averaged over each edge's carriers at 300 K", "program": "The DFT code and BoltzTraP2 26.3.1", "known_error": "We have no test on magnets or on bands as narrow as its electrons', whose masses depend strongly on the functional and the U, and whose real carriers often hop as small polarons."}, "notes": ["A carrier's mass is the harmonic mean over directions.", "The distance to the next band is the least at one k-point, among the states within 0.1 eV of the edge.", "The masses are averaged over magnetic domains.", "The moments are held in their order, which a real crystal may have lost at 300 K. Another order, even of nearly the same energy, can halve or double a heavy mass.", "Values are capped at 50 mₑ. A heavier mass is only rough, and the interpolation's noise can make it far too light.", "These masses can depend strongly on the U, and with the same U two codes differed by a quarter in one of our tests. Real carriers in such a crystal may hop as small polarons, which are left out.", "In reality an actinide's 5f bands are much changed by spin–orbit coupling and by correlation, which are left out, so the figures for any edge that is made of them are only a rough guide.", "The remaining notes are on the crystal's structure and ground state.", "In our tests on oxides, the gap in r²SCAN with a U missed measured ones by 0.5 eV on average, and was about as often too wide as too narrow.", "r²SCAN+U can choose the wrong magnetic order, or give one to a crystal that really has none."], "caution": "Some of these results are doubtful; see the notes after them.", "structure": {"cell": {"a": 5.545, "c": 9.338}, "sites": [["K", "4d", 0, 0.5, 0.25], ["Co", "2a", 0, 0, 0], ["Np", "2b", 0, 0, 0.5], ["O", "4e", 0, 0, 0.3007], ["O", "8h", 0.2337, 0.2337, 0]], "relaxed_in": "r²SCAN+U (U = 2.3 eV on Co)", "starting_structure": "a calculated one from the Alexandria database"}, "values": {"electron_mass_mₑ": "over 50", "electron_masses_by_direction_mₑ": {"in the ab plane": "over 50", "along c": "over 50"}, "electron_density_of_states_mass_mₑ": 49, "effective_density_of_conduction_states_at_300_K_per_cm3": 8.6e+21, "distance_to_the_next_conduction_band_of_its_spin_eV": 0.0, "hole_mass_mₑ": 2.4, "hole_masses_by_direction_mₑ": {"in the ab plane": 1.6, "along c": "over 50"}, "hole_density_of_states_mass_mₑ": 6.5, "effective_density_of_valence_states_at_300_K_per_cm3": 4.1e+20, "distance_to_the_next_valence_band_of_its_spin_eV": 0.02}, "ground_state": {"method": "r²SCAN+U", "program": "dft", "energy_above_hull_meV_per_atom": 102, "magnetic_order": "antiferromagnetic"}, "notes_on_the_results": {"notes": ["Electrons: 2000 mₑ in the ab plane and 930 along c, with a harmonic mean of 1400. Their density-of-states mass, with all bands and valleys, is 48.8 mₑ. At the edge's own wavevector, the next band of its spin lies 0.02 eV higher. Among the states within 0.1 eV of the edge, that vertical distance falls to zero.", "Holes: 1.57 mₑ in the ab plane and 2600 along c, with a harmonic mean of 2.35. Their density-of-states mass, with all bands and valleys, is 6.47 mₑ. At the edge's own wavevector, the next band of its spin lies 0.03 eV lower. Among the states within 0.1 eV of the edge, that vertical distance falls to about 0.02 eV.", "The gap of these bands, 0.78 eV, is well under HSE06's, 2.24, but HSE06 can overstate the gaps of such compounds, so either may be the nearer.", "The magnetic cell is twice as large as the crystal's primitive cell. That folds the bands, so the next band can be the same one, brought from another wavevector."]}, "run_times": {"this_property": ["r²SCAN+U single point with band energies, 6 runs (20 atoms, 128 k-points, spin-polarised): from 49 s (bands at 257 k-points) to 2.4 min (bands at 320 k-points) on 16 vCPUs, summing to 8.6 min.", "BoltzTraP2, band interpolation and Boltzmann transport (20 atoms, 16 bands, 496 irreducible k-points): 7 s on 4 vCPUs (AMD EPYC).", "Together these used 2.3 vCPU-hours."]}}